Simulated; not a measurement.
{"formula": "AgCrTiS4", "space_group": "I2_12_12_1", "property": "refractive index and optical absorption", "method": {"name": "r²SCAN by independent particles, moved to HSE06's gap, without excitons, local fields, phonons or spin–orbit coupling", "program": "dft", "known_error": "We have no test on magnets, and in our tests on 54 other crystals with direct gaps over 1.2 eV, it missed the refractive index measured below the gap by 3% on average."}, "notes": ["HSE06 can open a false gap in a magnetic chalcogenide, pnictide or intermetallic compound of V, Cr, Fe, Co or Ni that is really a metal, or make a real gap far too wide: in one of our tests three times the measured one.", "The onsets share the error of HSE06's gap. In our tests on 44 magnetic insulators of 3d metals, HSE06 missed the measured gap, mostly an edge of absorption, by 0.7 eV on average, and was usually too wide.", "The remaining notes are on the crystal's structure and ground state.", "r²SCAN can choose the wrong magnetic order, or give one to a crystal that really has none."], "caution": "Some of these results are doubtful; see the notes after them.", "structure": {"cell": {"a": 7.219, "b": 7.321, "c": 10.19}, "sites": [["Ag", "4c", 0, 0.25, 0.1274], ["Cr", "4a", 0.4984, 0, 0.25], ["Ti", "4b", 0.25, 0.7665, 0], ["S", "8d", 0.0031, 0.4764, 0.5114], ["S", "8d", 0.2201, 0.2516, 0.7376]], "relaxed_in": "r²SCAN", "starting_structure": "a calculated one from the Materials Project"}, "values": {"refractive_index_at_long_wavelengths": 3.5, "electronic_permittivity": 12.2, "refractive_index_at_589_nm": 3.24, "refractive_index_at_589_nm_by_polarisation": {"along a": 3.22, "along b": 3.12, "along c": 3.36}, "birefringence_at_long_wavelengths": 0.146, "birefringence_at_589_nm": 0.235, "abbe_number": null, "onset_of_direct_absorption_at_1_per_μm_eV": 0.82, "onset_above_band_gap_eV": 0.14, "onset_of_direct_absorption_at_10_per_μm_eV": 1.41, "direct_absorption_at_589_nm_per_μm": 26, "efficiency_of_an_ideal_solar_cell_0.5_μm_thick_by_direct_absorption_percent": 21.0}, "ground_state": {"method": "r²SCAN", "program": "dft", "energy_above_hull_meV_per_atom": 4, "magnetic_order": "antiferromagnetic"}, "notes_on_the_results": {"notes": ["Every transition is moved up by 0.49 eV, which makes the least direct gap 0.68 eV, as in HSE06. That is also its band gap.", "The transition across r²SCAN's least direct gap is weak: its Kane energy 2|p|²/m is 0.12 eV, as a mean over polarisations (0.37 along a, 0.00 along b and 0.00 along c). The first transition at that point whose mean Kane energy is 1 eV or more lies 2.30 eV higher.", "Some polarisation reaches 1 per μm at 0.70 eV, and at 0.90 eV all of them do, a spread of 0.20 eV. By axis, it is first reached at 0.70 eV along a, 0.90 eV along b and 0.86 eV along c.", "Up to 8 eV, the mean ε₂, smoothed, has peaks of 8.9 at 1.9 eV, 11 at 3.1 eV and 10 at 4.4 eV.", "Light of 589 nm lies above the direct gap, so the index there is the real part of a complex one, which we haven't tested and which can change fast with the wavelength. The mean index doesn't rise from 656 nm to 486, where it is 3.57 and 3.16, so it has no Abbe number.", "Sunlight (AM1.5G) offers 61.1 mA/cm² above the band gap of 0.68 eV, of which a film 500 nm thick on a mirror, with no reflection at its front, absorbs 56.7. With only the radiative loss of a perfect absorber with that gap, a film's efficiency would be 21.0%. That is as uncertain as the absorption near the edge.", "The shift exceeds the gap that it corrects, so the strength of the absorption near the edge is uncertain. Where that absorption is strong, the index is uncertain too, even at long wavelengths. In a magnet one shift for all transitions is crude, and those within an ion's own shell, which colour many such crystals, are missing.", "The remaining notes are on the crystal's structure and ground state.", "Calculated moments can open a gap as narrow as this crystal's in one that is really a metal, as r²SCAN's do in TaSe₂, though a real gap may also be wider."]}, "run_times": {"this_property": ["HSE06 single point with band energies, 2 runs (28 atoms, 18 k-points, spin-polarised): 2.7 min (bands at 4 k-points) and 4.7 min (bands at 7 k-points) on 16 vCPUs (AMD EPYC).", "PBEsol+U single point (28 atoms, 4 k-points, spin-polarised): 17 s on 4 vCPUs (AMD EPYC).", "HSE06 single point (28 atoms, 18 k-points, spin-polarised): 7.0 min on 16 vCPUs (AMD EPYC).", "r²SCAN single point with independent-particle optics, 2 runs (28 atoms, 72 k-points, spin-polarised): 91 s (1 k-point for the optics, 74 empty bands) and 97 min (145 empty bands) on 16 vCPUs.", "Together these used 30 vCPU-hours."]}}